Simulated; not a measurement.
{"formula": "C16H10Cl4O6Zn", "space_group": "P-1", "property": "point defect", "of": {"defect": "Zn vacancy"}, "method": {"name": "r²SCAN+rVV10 supercell at one k-point, searched from several starting structures in PBEsol, corrected for its size, and set against HSE06's band edges", "program": "VASP 6.6.1, with our DFT code for the band edges and the permittivity, and pydefect 0.10.1 for the correction"}, "notes": ["Charges from +2 to −2 were calculated, in a supercell of 148 atoms whose images lie 9.3 Å apart. There, at one mean-value k-point, away from Γ, VASP relaxed eleven defect structures with PBEsol, and then, with r²SCAN+rVV10, the best at each charge that the defect held. A relaxation stops, often at its first step in the second functional, once it is predicted to gain under 4 meV more in the first or 8 meV in the second, and that gain is counted. One that runs out of steps may have up to 50 meV left. The size correction (after Kumagai and Oba) uses a static permittivity of 3.1 to 3.9 by axis.", "Only the nearest neighbours are listed, so longer bonds may be left out.", "The remaining notes are on the crystal's structure and ground state.", "The gap in r²SCAN+rVV10 is typically 20 to 30% too narrow, by our tests."], "caution": "Some of these results are doubtful; see the notes after them.", "structure": {"cell": {"a": 4.666, "b": 10.249, "c": 18.537, "alpha": 80.19, "beta": 90.49, "gamma": 83.2}, "sites": [["Zn", "2i", 0.1704, 0.0373, 0.4127], ["H", "2i", 0.1682, 0.6113, 0.9017], ["H", "2i", 0.1877, 0.6021, 0.4598], ["H", "2i", 0.2365, 0.3355, 0.2662], ["H", "2i", 0.3412, 0.063, 0.0252], ["H", "2i", 0.3099, 0.3247, 0.8016], ["H", "2i", 0.39, 0.7678, 0.8109], ["H", "2i", 0.3754, 0.0814, 0.2372], ["H", "2i", 0.425, 0.9129, 0.2777], ["H", "2i", 0.4993, 0.6251, 0.5091], ["H", "2i", 0.4541, 0.3063, 0.3895], ["C", "2i", 0.0532, 0.0107, 0.112], ["C", "2i", 0.1039, 0.7172, 0.8974], ["C", "2i", 0.1007, 0.2354, 0.0567], ["C", "2i", 0.1392, 0.7733, 0.5099], ["C", "2i", 0.1555, 0.9438, 0.8411], ["C", "2i", 0.1811, 0.0994, 0.0611], ["C", "2i", 0.2299, 0.8069, 0.8461], ["C", "2i", 0.2426, 0.4218, 0.6897], ["C", "2i", 0.2638, 0.6295, 0.5104], ["C", "2i", 0.3016, 0.5265, 0.635], ["C", "2i", 0.3, 0.97, 0.6756], ["C", "2i", 0.3593, 0.4063, 0.7601], ["C", "2i", 0.3881, 0.4017, 0.2784], ["C", "2i", 0.4596, 0.0014, 0.7411], ["C", "2i", 0.4562, 0.5042, 0.2248], ["C", "2i", 0.489, 0.6138, 0.6517], ["O", "2i", 0.0304, 0.9717, 0.6787], ["O", "2i", 0.0623, 0.2019, 0.4479], ["O", "2i", 0.1734, 0.5353, 0.5678], ["O", "2i", 0.2517, 0.8564, 0.4645], ["O", "2i", 0.2729, 0.0394, 0.795], ["O", "2i", 0.435, 0.9455, 0.6197], ["Cl", "2i", 0.0276, 0.3059, 0.669], ["Cl", "2i", 0.1517, 0.8416, 0.1178], ["Cl", "2i", 0.2622, 0.3445, 0.9925], ["Cl", "2i", 0.3036, 0.5222, 0.1378]], "relaxed_in": "r²SCAN+rVV10", "starting_structure": "a measured one from the Crystallography Open Database"}, "values": {"stable_charges": null, "transition_levels": null, "formation_energy_with_fermi_level_at_valence_band_top_eV": null, "formation_energy_with_fermi_level_in_mid_gap_eV": null}, "ground_state": {"method": "r²SCAN+rVV10", "program": "our DFT code", "energy_above_hull_meV_per_atom": 284, "magnetic_order": "none"}, "notes_on_the_results": {"notes": ["The band edges are HSE06's, by our DFT code, 4.3 eV apart. Aligned by the mean electrostatic potential, HSE06's valence-band top lies 0.43 eV below r²SCAN+rVV10's, and its conduction-band bottom 0.44 eV above r²SCAN+rVV10's, whose gap is 3.42 eV with the supercell's settings. Unless it is said below, a deep level stays put while those edges move, so its depth changes by that edge's shift.", "The defect's levels aren't settled, since at a charge of 0 a run didn't finish or didn't settle, and at a charge of +2 the whole cell rearranged. Started from the same rearrangement, the perfect supercell gains nothing that matters in PBEsol, so the rearrangement is the defect's own, and reaches too far for this cell.", "The study goes on without counting those runs of the defect, so none of the numbers below is settled. That leaves no calculated state at a charge of +2 and 0, though one there may be stable. It may lie far lower, so any formation energy below may be far too high, and any charge beyond those that were calculated is a guess. As the Fermi level rises through the gap, the defect's charge goes from 0 to −1, then −2. (0/−1) isn't settled: at a charge of 0, a state that holds its hole may be missing. (−1/−2) isn't settled: at a charge of −1, no state was found that holds its hole, but with a calculated band mass of 7.6 free-electron masses that would be bound too tightly for a hydrogen-like model. It isn't known whether the defect can turn positive.", "At a charge of −2, one O atom nearby moves 1.0 Å, and then has 1 C at 1.23 Å, while 3 other O atoms move 0.6 to 0.9 Å.", "Formation energy, not settled: 0.63 eV with the Fermi level in mid-gap (4.42 eV or less at the valence-band top and −3.65 eV at the conduction-band bottom), with a chemical potential, counted from the element at 0 K, of −2.34 eV for Zn, in equilibrium with elemental C, solid CO₂ from the Materials Project, solid ZnCl₂ from the Materials Project, solid (H₃O)Cl from the Materials Project and solid (H₃O)Cl·2H₂O from the Materials Project. By these energies the crystal can't form from Cl₂, H₂ and O₂ at 1000 K and 1 bar (−1.20 eV for Cl, −0.71 eV for H and −1.10 eV for O), so, of the growths that its competing phases allow, the one that needs the least of those gases is taken, whether or not it is the best. Where the energy is below zero, the defect would form until it had moved the Fermi level. These energies put the crystal 284 meV per atom above its competing phases of other formulas, so it is taken as level with them, which narrows the chemical potentials' range or fixes them.", "At a charge of +2 and 0 at least one starting structure didn't settle, or rearranged the whole cell, and is left out.", "These further numbers aren't settled. With a calculated band mass of 7.6 free-electron masses, a hydrogen-like model would bind the hole at a charge of −1 by roughly 36 eV, though it doesn't hold for so tight an orbit.", "The remaining notes are on the crystal's structure and ground state.", "Its volume ends 5% smaller than in the measured structure from which it began. The calculation leaves out thermal and zero-point expansion."], "on_the_method": {"known_error": "This sort of defect wasn't checked systematically, but donors' levels deeper than 0.1 eV were 0.4 eV from measured ones on average, and anion vacancies' 0.6 eV; formation energies were 0.5 eV off for Schottky and Frenkel pairs, nearly all in halides, and a like calculation of neutral oxygen vacancies was 0.8 eV off."}}, "run_times": {"this_property": ["Our DFT code, r²SCAN single point, 2 runs (74 atoms): 9 s (12 k-points) and 27 s (48 k-points) on 16 vCPUs (AMD EPYC).", "Our DFT code, r²SCAN single point with band energies, 3 runs (74 atoms): from 15 s (30 k-points, bands at 4 k-points) to 23 s (12 k-points, bands at 22 k-points) on 16 vCPUs (AMD EPYC), summing to 61 s.", "Our DFT code, HSE06 single point with band energies (74 atoms, 8 k-points, bands at 2 k-points): 6.5 min on 32 vCPUs (Intel Xeon).", "Our DFT code, r²SCAN DFPT Γ-point phonons, permittivity and Born charges with their ground state (74 atoms, 12 k-points, further k-points of its own for the field's response): 3.3 min on 16 vCPUs (AMD EPYC).", "pydefect, finite-size charge corrections, 9 runs: 2 s each on 4 vCPUs, summing to 18 s.", "Its runs, timed or not, include those on the perfect crystal, and any on an element, but not those behind its hull of competing phases."]}}